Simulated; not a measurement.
{"formula": "WO2", "space_group": "Fm-3m", "property": "shifts of the vibrations at Γ with pressure", "method": {"name": "harmonic modes at Γ, from force constants by displacements in r²SCAN+U, in cells with 2% less and more volume, with the shape and atoms relaxed, in the same magnetic order", "program": "The DFT code, with our own scripts for the modes and their slopes", "known_error": "We haven't tested a magnet's slopes against measurement, but in 14 insulators without moments, half of 62 measured slopes, all under 10 cm⁻¹ per GPa, were met within 0.4."}, "notes": ["A Grüneisen parameter is −d ln ν/d ln V, and a slope is that times the frequency over the bulk modulus, both at zero pressure and 0 K.", "Polar modes are taken at their transverse frequencies.", "In our tests, two codes' Grüneisen parameters differed by up to 0.15 for lines above 170 cm⁻¹, and mostly by up to 0.4 for those from 90 to 150, and none under 90 was compared.", "The values leave out spin–orbit coupling.", "The remaining notes are on the crystal's structure and ground state.", "The gap in r²SCAN+U may be too narrow, but a U on Mo or W can also open a gap in a crystal that is really a metal.", "The magnetic orders were compared without spin–orbit coupling, which is strong on W, and can change which is lowest.", "r²SCAN+U can choose the wrong magnetic order, or give one to a crystal that really has none."], "caution": "The crystal's structure or ground state is in some doubt; see the notes after the results.", "values": {"highest_mode_slope_cm-1_per_GPa": 3.0, "highest_mode_gruneisen_parameter": 1.46, "least_gruneisen_parameter_of_modes_from_50_cm-1": 1.46, "modes": [{"frequency_cm-1": 422, "symmetry": "T1u", "allowed_in": "infrared", "gruneisen_parameter": 2.08, "slope_cm-1_per_GPa": 2.9, "kinetic_energy_and_motion": "O 85%"}, {"frequency_cm-1": 625, "symmetry": "T2g", "allowed_in": "Raman", "gruneisen_parameter": 1.46, "slope_cm-1_per_GPa": 3.0, "kinetic_energy_and_motion": "O 100%"}], "bulk_modulus_GPa": 306}, "structure": {"cell": {"a": 4.956}, "sites": [["W", "4a", 0, 0, 0], ["O", "8c", 0.25, 0.25, 0.25]], "relaxed_in": "r²SCAN+U (U = 3 eV on W)", "starting_structure": "a calculated one from the Alexandria database"}, "ground_state": {"method": "r²SCAN+U", "program": "dft", "energy_above_hull_meV_per_atom": 0, "magnetic_order": "ferromagnetic"}, "notes_on_the_results": {"notes": ["A separate calculation of its harmonic spectrum, by frozen waves, found no imaginary mode at its own wavevectors.", "The remaining notes are on the crystal's structure and ground state.", "One compound that might be among its lowest competing phases, W₈O₂₁ (from the Materials Project, space group Pbam, with 116 atoms in its primitive cell), went uncalculated, so the energy above the hull may be too low.", "The lowest calculated mixture of competing phases rests on the fitted energy of W, with which that metal's compounds are usually off by 0.1 eV for each of its atoms, and seldom by over 0.3. Alloys and other metal-rich compounds of W are left out in r²SCAN+U, and one of them might lower the mixture.", "A U works against bonds between atoms of Mo or W, and favours moments in their place. In this crystal, atoms of Mo or W have moments, and their polyhedra share edges or faces. Not all such neighbours really bond. But if these do, their moments, their couplings and the gap may be false, and a form with shorter bonds may be more stable. An oxide may also seem much more stable than it is: of 36 with such moments, the U lowered the energy above the hull in 28, and by over 100 meV per atom in 11."]}, "run_times": {"this_property": ["r²SCAN+U relaxation in a fixed cell, 3 runs (3 atoms, 11×11×11 k-mesh, spin-polarised, 1 step): 7 to 8 s each on 4 vCPUs (AMD EPYC), summing to 22 s.", "r²SCAN+U finite-difference Γ-point phonons with their ground state, 3 runs (3 atoms, 7×7×7 k-mesh, spin-polarised): 18 to 19 s each on 4 vCPUs (Intel Xeon), summing to 55 s.", "Together these used 5.1 vCPU-minutes."]}}